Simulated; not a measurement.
{"material": "amorphous SiO₂/largely crystalline HfO₂ with an oxide layer of 75% Al and 25% Ga", "family": "dipole layers between amorphous silica and largely crystalline hafnia", "design": {"dopant": "Ga", "codopant": "Al", "share": 75}, "added_cations_1e14_per_cm2": {"Al": 5.44, "Ga": 1.81}, "method": "Learned potentials made this structure. NEP89 quenched the two films, and PET-MAD relaxed them, and then, with every mass set to 25 u, melted the middle of the stack at 5000 K, held it at 3200 K for 4.5 ps, cooled it to 1400 K in 9 ps and then to 100 K, and relaxed it. r²SCAN at 500 eV (PAW, Γ point, dipole correction) then relaxed it for up to 12 steps, towards 0.12 eV/Å. Atoms tagged 0 stayed where the potentials put them, and those tagged 2 moved as one body. The undoped stacks' and crystalline oxides' values were calculated beforehand in the DFT code, with the same PAW files. A threshold shift is the vacuum step of a blank, which is the same stack with a layer of HfO₂, less this stack's.", "check_against_measurements": "This method missed its check: for six elements, differences between mean shifts were 0.32 V off, where 0.25 was allowed and predicting no change gives 0.44. That supports a large change's direction, and not its size. The other quantities are unchecked. Measured with Al alone, in other stacks: +40 mV for each 10¹⁴/cm² (Suarez-Segovia et al., IEEE Electron Device Letters), and +0.12 V for 0.56 nm of its oxide (Zheng et al., IEEE Transactions on Electron Devices, 2022). No measured shift was compared for Ga.", "limits": "There is no silicon channel, gate metal or fixed charge, and the layer was put at the interface by hand. The potentials have no explicit long-range electrostatics. PET-MAD's energies favour large dipoles more than r²SCAN's do, so it probably exaggerates differences between layers. The slab's free faces can set its gap. The melt's height is fixed by an assumed volume for each oxide, which the added thickness mostly repeats.", "note": "This is one small glass. Its step scatters from glass to glass by 0.6 to 1.2 V, depending on the layer, so only the mean of many is a prediction. A state's shares are as the DFT code divides it among the atoms, and another division would give other shares.", "zero_of_the_shifts": "The blank only adds HfO₂ to HfO₂, which should shift nothing, yet its vacuum step lies 0.26 ± 0.05 V from that of the stack with no layer, for an unknown cause. So the zero of these shifts is unsure by about that much, and those from the blank were mostly more negative than the measured ones.", "threshold_shift_of_all_cells_V": {"mean": 0.193, "standard_error": 0.076, "cells": 128, "mean_from_the_stack_with_no_layer": 0.458}, "r2SCAN": {"vacuum_step_hafnia_less_silica_eV": -0.973, "slab_gap_eV": 4.083, "highest_filled_state_shares": {"O": 0.95, "Si": 0.0, "Hf": 0.05, "Al": 0.0, "Ga": 0.0}, "lowest_empty_state_shares": {"O": 0.56, "Si": 0.04, "Hf": 0.18, "Al": 0.06, "Ga": 0.16}, "threshold_shift_V": -0.173, "largest_force_left_eV_per_angstrom": 0.116, "dopants": {"Al": {"effective_coordination_number": 4.48, "oxygen_bond_angstrom": 1.817, "share_of_its_oxygens_on_Si": 0.4, "share_of_its_oxygens_on_Hf": 0.5}, "Ga": {"effective_coordination_number": 3.73, "oxygen_bond_angstrom": 1.847, "share_of_its_oxygens_on_Si": 0.38, "share_of_its_oxygens_on_Hf": 0.38}}, "Si_O_Si_bridges": 42, "oxygens_on_one_Si": 12, "O_O_bonds": 0}, "structure_from_the_learned_potentials": {"cell_angstrom": [10.5, 10.5, 28.0], "elements": "O O O O O O O O O Si O O Si Si O Si Si Si O O O O O O O Si O O O O O Si O O O O O O O O O O Si Si Si O Si O O O Si O O O Si Si O O Si Si Si O Si O Si Si O O Si O Si Si O Hf O O Hf Hf Hf O O Hf Hf O O O O Hf O O O O Hf Hf Hf Hf Hf O O O O Hf Hf O O O Hf O Hf O O O Hf Hf O O Hf O O Hf O Hf O O O Hf Hf O O O O O O Hf O O O O O O O O O O O Al O O O O Al O O Ga Ga O O O Al Al O O Al Al", "tags": "01101110110101000101001000100111001000011100110111111101000100000100111121112212122111121122111111222112222212221121222222121221111122122212111111111111111111111111", "positions_angstrom": [[2.528, 2.356, 7.564], [3.466, 8.445, 9.994], [0.524, 1.02, 12.209], [9.384, 2.866, 5.292], [2.048, 0.151, 10.198], [2.825, 2.151, 11.79], [9.081, 10.324, 10.452], [5.701, 1.542, 7.95], [5.113, 2.112, 10.57], [2.922, 7.045, 9.431], [9.777, 0.232, 5.561], [1.84, 6.213, 10.319], [1.121, 2.605, 8.338], [7.68, 0.653, 10.509], [4.651, 5.591, 5.022], [5.046, 5.304, 8.176], [5.757, 1.38, 6.337], [9.37, 9.039, 9.468], [10.267, 6.33, 7.377], [7.447, 1.048, 12.098], [6.161, 8.542, 7.679], [0.676, 4.146, 8.182], [4.485, 7.199, 12.746], [8.3, 8.687, 6.01], [2.06, 7.514, 8.162], [2.782, 2.344, 5.946], [4.193, 10.385, 11.617], [6.246, 7.569, 5.236], [6.214, 5.723, 7.144], [8.424, 3.378, 13.714], [0.062, 8.102, 9.988], [0.235, 6.554, 10.55], [2.756, 3.814, 5.258], [6.211, 10.37, 5.862], [7.526, 2.079, 9.72], [10.495, 1.789, 7.497], [9.468, 9.701, 8.016], [2.093, 6.323, 5.853], [4.251, 1.66, 5.724], [8.102, 8.05, 9.37], [0.956, 2.398, 9.923], [6.589, 10.158, 9.812], [6.706, 8.83, 6.182], [8.045, 3.649, 5.878], [2.954, 9.556, 10.994], [5.034, 1.749, 13.26], [3.29, 5.213, 5.84], [6.382, 9.047, 12.72], [2.248, 0.438, 14.197], [4.334, 6.275, 9.233], [4.31, 1.482, 11.83], [5.726, 4.03, 8.943], [5.926, 7.74, 10.517], [7.157, 2.582, 18.335], [1.117, 7.121, 6.891], [0.771, 0.264, 13.614], [1.428, 1.684, 5.297], [7.371, 4.934, 5.05], [9.78, 4.975, 8.143], [1.567, 1.444, 11.04], [6.162, 5.963, 5.539], [6.855, 2.518, 5.901], [9.676, 9.382, 6.445], [8.59, 4.231, 7.318], [10.389, 1.69, 5.865], [6.585, 8.602, 9.304], [3.717, 4.89, 7.37], [0.492, 8.458, 6.2], [5.983, 7.603, 12.144], [9.711, 5.528, 9.735], [5.988, 2.469, 9.253], [3.954, 7.048, 14.294], [3.478, 9.084, 22.978], [10.394, 4.107, 17.429], [9.286, 2.689, 16.525], [4.02, 5.496, 14.768], [1.729, 2.683, 22.548], [1.73, 7.932, 22.546], [8.73, 1.342, 18.569], [6.981, 6.643, 22.914], [3.459, 0.768, 19.308], [3.478, 5.268, 21.448], [5.229, 7.931, 22.546], [0.144, 9.217, 13.808], [9.196, 0.007, 17.056], [7.027, 0.274, 19.306], [5.951, 4.029, 13.185], [10.483, 0.018, 21.447], [0.054, 7.914, 19.047], [0.168, 5.382, 15.871], [10.477, 3.834, 22.972], [5.228, 9.398, 21.158], [1.584, 1.521, 18.808], [5.342, 1.331, 18.674], [6.726, 8.098, 16.177], [7.447, 5.158, 14.051], [3.445, 4.556, 17.322], [0.295, 8.583, 16.367], [10.48, 6.644, 22.914], [3.48, 1.394, 22.92], [1.73, 4.147, 21.156], [5.009, 7.058, 18.932], [3.355, 1.127, 15.744], [8.732, 9.402, 21.154], [1.731, 1.421, 20.966], [8.732, 6.673, 20.96], [8.729, 2.681, 22.541], [10.48, 9.085, 22.972], [8.84, 6.556, 18.875], [6.976, 3.832, 22.967], [5.226, 1.419, 20.96], [6.98, 1.392, 22.911], [6.636, 4.372, 17.578], [1.847, 7.015, 18.989], [5.229, 6.67, 20.963], [1.927, 0.845, 16.984], [5.228, 2.682, 22.541], [8.729, 4.15, 21.153], [8.735, 1.422, 20.958], [10.479, 5.267, 21.446], [1.732, 6.669, 20.963], [6.98, 0.016, 21.445], [4.802, 3.297, 18.145], [3.479, 3.835, 22.974], [4.89, 7.998, 15.218], [6.978, 5.267, 21.446], [3.479, 0.017, 21.452], [0.085, 5.413, 19.186], [1.87, 3.43, 17.852], [5.943, 8.403, 17.936], [3.371, 8.182, 19.12], [3.629, 3.111, 15.594], [1.732, 9.396, 21.154], [8.731, 7.934, 22.542], [0.024, 0.054, 19.199], [3.479, 6.642, 22.918], [10.48, 1.393, 22.918], [5.227, 4.148, 21.152], [6.342, 3.999, 15.607], [6.98, 9.083, 22.971], [6.889, 5.765, 19.304], [3.381, 5.489, 19.288], [10.261, 2.595, 18.932], [8.568, 5.0, 17.627], [0.111, 6.692, 12.17], [9.687, 9.714, 15.453], [8.03, 9.225, 14.984], [2.064, 8.932, 12.135], [10.073, 0.858, 14.62], [7.055, 6.489, 12.655], [9.962, 9.152, 17.97], [2.293, 6.353, 17.121], [5.128, 5.791, 17.346], [7.257, 10.248, 13.629], [1.086, 6.934, 15.858], [2.227, 7.331, 14.339], [4.922, 0.66, 16.834], [7.301, 1.32, 14.596], [1.081, 7.881, 13.012], [6.783, 2.398, 13.206], [7.402, 6.39, 15.574], [8.48, 8.041, 17.63], [4.839, 3.953, 14.595], [8.862, 2.151, 14.949]]}, "structure_after_r2SCAN": {"cell_angstrom": [10.5, 10.5, 28.0], "elements": "O O O O O O O O O Si O O Si Si O Si Si Si O O O O O O O Si O O O O O Si O O O O O O O O O O Si Si Si O Si O O O Si O O O Si Si O O Si Si Si O Si O Si Si O O Si O Si Si O Hf O O Hf Hf Hf O O Hf Hf O O O O Hf O O O O Hf Hf Hf Hf Hf O O O O Hf Hf O O O Hf O Hf O O O Hf Hf O O Hf O O Hf O Hf O O O Hf Hf O O O O O O Hf O O O O O O O O O O O Al O O O O Al O O Ga Ga O O O Al Al O O Al Al", "tags": "01101110110101000101001000100111001000011100110111111101000100000100111121112212122111121122111111222112222212221121222222121221111122122212111111111111111111111111", "positions_angstrom": [[2.528, 2.356, 7.564], [3.501, 8.461, 9.968], [0.441, 0.948, 12.157], [9.384, 2.866, 5.292], [2.034, 0.127, 10.199], [2.737, 2.159, 11.778], [9.028, 10.28, 10.445], [5.701, 1.542, 7.95], [5.045, 2.111, 10.563], [2.924, 7.054, 9.432], [9.777, 0.232, 5.561], [1.833, 6.216, 10.304], [1.121, 2.605, 8.338], [7.616, 0.589, 10.488], [4.651, 5.591, 5.022], [5.046, 5.304, 8.176], [5.757, 1.38, 6.337], [9.355, 9.012, 9.456], [10.267, 6.33, 7.377], [7.318, 0.915, 12.069], [6.161, 8.542, 7.679], [0.676, 4.146, 8.182], [4.401, 6.992, 12.588], [8.3, 8.687, 6.01], [2.06, 7.514, 8.162], [2.782, 2.344, 5.946], [4.14, 10.414, 11.654], [6.246, 7.569, 5.236], [6.214, 5.723, 7.144], [8.4, 3.169, 13.703], [0.046, 8.079, 9.978], [0.219, 6.525, 10.522], [2.756, 3.814, 5.258], [6.211, 10.37, 5.862], [7.477, 2.037, 9.743], [10.495, 1.789, 7.497], [9.468, 9.701, 8.016], [2.093, 6.323, 5.853], [4.251, 1.66, 5.724], [8.104, 8.014, 9.325], [0.912, 2.372, 9.909], [6.535, 10.089, 9.805], [6.706, 8.83, 6.182], [8.045, 3.649, 5.878], [2.952, 9.538, 10.992], [4.887, 1.833, 13.297], [3.29, 5.213, 5.84], [6.165, 8.935, 12.687], [2.177, 0.292, 14.064], [4.321, 6.265, 9.227], [4.224, 1.513, 11.825], [5.72, 4.025, 8.943], [5.959, 7.619, 10.473], [7.021, 2.324, 18.237], [1.117, 7.121, 6.891], [0.685, 0.128, 13.528], [1.428, 1.684, 5.297], [7.371, 4.934, 5.05], [9.78, 4.975, 8.143], [1.504, 1.41, 11.028], [6.162, 5.963, 5.539], [6.855, 2.518, 5.901], [9.676, 9.382, 6.445], [8.59, 4.231, 7.318], [10.389, 1.69, 5.865], [6.576, 8.54, 9.293], [3.717, 4.89, 7.37], [0.492, 8.458, 6.2], [5.914, 7.46, 12.1], [9.689, 5.503, 9.723], [5.955, 2.463, 9.263], [3.879, 6.755, 14.133], [3.34, 8.794, 22.821], [10.278, 3.823, 17.354], [9.124, 2.378, 16.518], [3.958, 5.188, 14.496], [1.592, 2.393, 22.391], [1.592, 7.642, 22.389], [8.603, 1.079, 18.42], [6.843, 6.353, 22.758], [3.333, 0.469, 19.152], [3.341, 4.978, 21.29], [5.092, 7.641, 22.39], [0.096, 9.07, 13.688], [9.089, -0.283, 16.902], [6.907, -0.012, 19.141], [6.006, 3.907, 12.989], [10.345, -0.271, 21.29], [-0.078, 7.612, 18.884], [0.035, 5.048, 15.733], [10.339, 3.544, 22.814], [5.09, 9.109, 21.001], [1.458, 1.228, 18.67], [5.226, 1.053, 18.539], [6.613, 7.868, 16.062], [7.401, 4.974, 13.983], [3.322, 4.243, 17.162], [0.162, 8.26, 16.206], [10.342, 6.354, 22.757], [3.343, 1.104, 22.763], [1.592, 3.858, 20.999], [4.87, 6.745, 18.771], [3.251, 0.903, 15.65], [8.594, 9.112, 20.997], [1.594, 1.131, 20.809], [8.595, 6.383, 20.803], [8.592, 2.391, 22.384], [10.342, 8.796, 22.815], [8.695, 6.277, 18.722], [6.839, 3.542, 22.81], [5.088, 1.13, 20.803], [6.843, 1.102, 22.754], [6.511, 4.087, 17.401], [1.719, 6.718, 18.83], [5.092, 6.38, 20.806], [1.803, 0.562, 16.839], [5.09, 2.392, 22.384], [8.591, 3.861, 20.996], [8.597, 1.133, 20.801], [10.341, 4.977, 21.289], [1.594, 6.38, 20.806], [6.842, -0.274, 21.288], [4.679, 3.0, 18.0], [3.342, 3.545, 22.817], [4.791, 7.693, 15.087], [6.841, 4.978, 21.289], [3.342, -0.273, 21.295], [-0.047, 5.123, 19.042], [1.746, 3.12, 17.728], [5.796, 8.115, 17.8], [3.236, 7.88, 18.95], [3.51, 2.882, 15.478], [1.594, 9.106, 20.997], [8.593, 7.644, 22.386], [-0.106, -0.245, 19.042], [3.341, 6.353, 22.761], [10.342, 1.103, 22.761], [5.089, 3.859, 20.995], [6.228, 3.684, 15.416], [6.842, 8.794, 22.814], [6.744, 5.482, 19.135], [3.241, 5.197, 19.141], [10.144, 2.309, 18.843], [8.448, 4.717, 17.498], [0.063, 6.603, 12.129], [9.614, 9.452, 15.317], [7.97, 8.948, 14.821], [2.064, 8.831, 12.083], [9.99, 0.66, 14.552], [7.022, 6.417, 12.673], [9.826, 8.86, 17.826], [2.167, 6.032, 16.959], [4.975, 5.475, 17.185], [7.18, 10.047, 13.56], [0.958, 6.604, 15.704], [2.164, 7.071, 14.22], [4.834, 0.388, 16.683], [7.216, 1.102, 14.537], [1.084, 7.761, 12.942], [6.784, 2.274, 13.19], [7.215, 6.102, 15.572], [8.332, 7.78, 17.504], [4.742, 3.615, 14.34], [8.773, 1.914, 14.916]]}, "run_times": ["melt and quench of 2 cells with the learned potential PET-MAD, 64 runs (164 atoms): 2,020 to 6,448 s each on 4 vCPUs (AMD EPYC, Intel Xeon).", "r²SCAN relaxation, 128 runs (164 atoms): 102 to 666 s each on 16 vCPUs (AMD EPYC, Intel Xeon).", "HSE06 single point, 4 runs (164 atoms): 408 to 1,128 s each on 16 vCPUs (AMD EPYC, Intel Xeon)."]}